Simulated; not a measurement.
{"formula": "Na2BaInF8", "space_group": "P2/m", "property": "refractive index and optical absorption", "method": {"name": "r²SCAN by independent particles, moved to HSE06's gap, without excitons, local fields, phonons or spin–orbit coupling", "program": "dft", "known_error": "We have no test on magnets, and in our tests on 54 other crystals with direct gaps over 1.2 eV, it missed the refractive index measured below the gap by 3% on average."}, "notes": ["Spin–orbit coupling, which is left out, may change the gap and this spectrum.", "The onsets share the error of HSE06's gap. We have no test on such magnets, and in our tests on 44 magnetic insulators of 3d metals HSE06 missed the measured gap by 0.7 eV on average.", "The remaining notes are on the crystal's structure and ground state.", "Where the moments lie on non-metals, the gap in r²SCAN can be far narrower than a hybrid functional's.", "r²SCAN can choose the wrong magnetic order, or give one to a crystal that really has none."], "caution": "Some of these results are doubtful; see the notes after them.", "structure": {"cell": {"a": 4.989, "b": 7.604, "c": 5.08, "beta": 90.42}, "sites": [["Na", "2i", 0, 0.2955, 0], ["Ba", "1g", 0.5, 0, 0.5], ["In", "1h", 0.5, 0.5, 0.5], ["F", "2m", 0.0526, 0, 0.8149], ["F", "2n", 0.1799, 0.5, 0.7483], ["F", "4o", 0.3432, 0.2864, 0.2807]], "relaxed_in": "r²SCAN", "starting_structure": "a calculated one from the Alexandria database"}, "values": {"refractive_index_at_long_wavelengths": 1.44, "electronic_permittivity": 2.07, "refractive_index_at_589_nm": 1.46, "refractive_index_at_589_nm_by_polarisation": {"at 21° from a": 1.4, "along b": 1.42, "at 20° from c": 1.55}, "birefringence_at_long_wavelengths": 0.128, "birefringence_at_589_nm": 0.15, "abbe_number": 27, "onset_of_direct_absorption_at_1_per_μm_eV": 4.39, "onset_above_band_gap_eV": 1.74, "onset_of_direct_absorption_at_10_per_μm_eV": 4.69, "direct_absorption_at_589_nm_per_μm": 0, "efficiency_of_an_ideal_solar_cell_0.5_μm_thick_by_direct_absorption_percent": 2.9}, "ground_state": {"method": "r²SCAN", "program": "dft", "energy_above_hull_meV_per_atom": 86, "magnetic_order": "antiferromagnetic"}, "notes_on_the_results": {"notes": ["Every transition is moved up by 1.86 eV, which makes the least direct gap 2.77 eV, as in HSE06. The band gap in HSE06 is 2.65 eV, and without phonons nothing is absorbed between the two.", "The transition across r²SCAN's least direct gap is forbidden or nearly so: its Kane energy 2|p|²/m is under 0.01 eV. The first transition at that point whose mean Kane energy is 1 eV or more lies 2.82 eV higher.", "Direct absorption that is under 1 per μm, but can still matter in a thick piece, begins at the least direct gap of 2.77 eV.", "Some polarisation reaches 1 per μm at 2.81 eV, and each has done so by 3.85 eV. But they don't all reach it at once until 8.40 eV.", "Up to 10 eV, the mean ε₂, smoothed by 0.1 eV, has peaks of 0.70 at 4.8 eV and 3.2 at 5.6 eV.", "Sunlight (AM1.5G) offers 4.5 mA/cm² above the band gap of 2.65 eV, of which a film 500 nm thick on a mirror, with no reflection at its front, absorbs 1.4 by direct transitions. With only the radiative loss of a perfect absorber with that gap, a film's efficiency would be 2.9%. That is as uncertain as the absorption near the edge.", "The shift exceeds the gap that it corrects, so the strength of the absorption near the edge is uncertain. Where that absorption is strong, the index is uncertain too, even at long wavelengths. In a magnet one shift for all transitions is crude, and those within an ion's own shell, which colour many such crystals, are missing."]}, "run_times": {"this_property": ["HSE06 single point with band energies (24 atoms, 24 k-points, bands at 7 k-points, spin-polarised): 2.0 min on 16 vCPUs (Intel Xeon).", "r²SCAN single point with independent-particle optics (24 atoms, 96 k-points, 48-point k-mesh for the optics, 186 bands, k·p interpolation between the k-points, spin-polarised): 49 s on 16 vCPUs (AMD EPYC).", "r²SCAN single point with independent-particle optics (24 atoms, 96 k-points, 1 k-point for the optics, 42 empty bands, spin-polarised): 23 s on 16 vCPUs (AMD EPYC).", "Together these used 51 vCPU-minutes."]}}